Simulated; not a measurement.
{"formula": "LaCoSeO6", "space_group": "P312", "property": "lattice thermal conductivity", "of": {"temperature_K": 600}, "method": {"name": "the phonons' Boltzmann equation with three-phonon, four-phonon and isotope scattering, and wave-like tunnelling between branches, on forces from r²SCAN+U", "program": "The DFT code, phono3py 4.13 and FourPhonon 1.3, with our own scripts for the force constants", "known_error": "In our test of r²SCAN near 300 K on 44 crystals that are bonded in three dimensions, it lay typically 13% above single crystals' measured values and 50% above polycrystals', and one in ten was off by a factor of 2."}, "notes": ["The crystal is taken as perfectly ordered, and any mixing of its elements on one kind of site, as in a solid solution, would usually lower the conductivity, and greatly if their masses differ widely.", "The conductivity is a mean over directions, for the perfect lattice as it is at 0 K, whether or not that survives to this temperature.", "The force constants were fitted to the forces in 158 randomly displaced supercells, with Born charges found by perturbation theory with r²SCAN+U.", "The strongest bonds set the cubic forces' share, which says little of a loosely held atom.", "The carriers' medians are weighted by the heat that each mode carries, and that of the free path needn't be the product of the other two. These medians follow whichever modes still carry the heat, so more scattering can raise them.", "Branches are counted from the lowest at each wavevector.", "The phonons' mesh has 1,089 wavevectors, and a listed mode's share of the heat is that of all its equivalent wavevectors together. The modes nearest Γ also stand for the longer waves that the mesh misses, so their shares, and those of the lowest frequencies, depend on the mesh.", "Tunnelling between branches is in the conductivity, and is left out of the shares of the heat and of the medians.", "Wavevectors q are in the reciprocal axes of the conventional cell.", "The remaining notes are on the crystal's structure and ground state.", "In a compound of low-spin Fe, Co or Ni without moments, the gap in r²SCAN+U can be too wide as well as too narrow."], "structure": {"cell": {"a": 4.898, "c": 5.225}, "sites": [["La", "1a", 0, 0, 0], ["Co", "1d", "1/3", "2/3", 0.5], ["Se", "1f", "2/3", "1/3", 0.5], ["O", "6l", 0.383, 0.0144, 0.6968]], "relaxed_in": "r²SCAN+U (U = 2.3 eV on Co)", "starting_structure": "a guess, made by putting other elements into another crystal's structure, and relaxing or resizing it with learned potentials"}, "values": {"conductivity_W_per_m_K": 4.9, "conductivity_by_axis_W_per_m_K": {"a": 5.4, "b": 5.4, "c": 3.9}, "isotopically_pure_conductivity_W_per_m_K": 4.9, "conductivity_in_100_nm_grains_W_per_m_K": 4.1, "conductivity_by_axis_within_one_100_nm_grain_W_per_m_K": {"a": 4.6, "b": 4.6, "c": 3.1}, "frequency_below_which_heat_is_carried_in_100_nm_grains_cm-1": {"50%": 97, "90%": 363}, "percent_of_heat_by_the_lowest_three_branches_in_100_nm_grains": 59, "lattice_thermal_diffusivity_mm2_per_s": 1.6, "isochoric_heat_capacity_MJ_per_m3_K": 3.12, "heat_carriers": {"median_free_path_nm": 8.4, "median_speed_km_per_s": 3.0, "median_lifetime_ps": 3.5, "percent_of_heat_capacity_that_carries_half_the_heat": 2.4}, "frequency_below_which_heat_is_carried_cm-1": {"50%": 86, "90%": 350}, "percent_of_heat_by_frequency_cm-1": {"0 to 50": 16, "50 to 100": 43, "100 to 150": 12, "150 to 200": 6, "200 to 250": 4, "250 to 300": 4, "300 to 350": 4, "350 to 400": 6, "over 400": 4}, "percent_of_heat_by_branch": {"1": 17, "2": 23, "3": 26, "4": 3, "5": 3, "6": 5, "7 to 27": 23}, "modes_that_carry_the_most_heat": [{"branch": 3, "at": "q = (1/11, 0, 0)", "equivalent_wavevectors": 6, "frequency_cm-1": 51, "speed_km_per_s": 6.8, "lifetime_ps": 20, "percent_of_heat": 7.4}, {"branch": 2, "at": "q = (1/11, 0, 1/9)", "equivalent_wavevectors": 12, "frequency_cm-1": 37, "speed_km_per_s": 3.8, "lifetime_ps": 21, "percent_of_heat": 4.4}, {"branch": 3, "at": "q = (1/11, 0, 1/9)", "equivalent_wavevectors": 12, "frequency_cm-1": 65, "speed_km_per_s": 6.2, "lifetime_ps": 6.6, "percent_of_heat": 3.7}, {"branch": 1, "at": "q = (1/11, 0, 1/9)", "equivalent_wavevectors": 12, "frequency_cm-1": 32, "speed_km_per_s": 3.9, "lifetime_ps": 11, "percent_of_heat": 2.5}, {"branch": 3, "at": "q = (0, 0, 1/9)", "equivalent_wavevectors": 2, "frequency_cm-1": 45, "speed_km_per_s": 6.2, "lifetime_ps": 21, "percent_of_heat": 2.4}, {"branch": 2, "at": "q = (1/11, 0, 0)", "equivalent_wavevectors": 6, "frequency_cm-1": 30, "speed_km_per_s": 4.1, "lifetime_ps": 15, "percent_of_heat": 2.1}, {"branch": 3, "at": "q = (1/11, 1/11, 0)", "equivalent_wavevectors": 6, "frequency_cm-1": 84, "speed_km_per_s": 6.0, "lifetime_ps": 6.4, "percent_of_heat": 1.4}, {"branch": 3, "at": "q = (1/11, 0, 2/9)", "equivalent_wavevectors": 12, "frequency_cm-1": 94, "speed_km_per_s": 4.8, "lifetime_ps": 4.2, "percent_of_heat": 1.1}], "heat_capacity_weighted_anharmonic_linewidth_percent_of_frequency": 1.9, "cubic_forces_at_classical_thermal_displacements_percent_of_harmonic": 17, "four_phonon_percent_of_heat_carrying_phonons_scattering": 8, "tunnelling_percent_of_conductivity": 7}, "ground_state": {"method": "r²SCAN+U", "program": "dft", "energy_above_hull_meV_per_atom": 38, "magnetic_order": "none"}, "notes_on_the_results": {"notes": ["The conductivity would be 9% higher without four-phonon scattering, and unchanged in the relaxation-time approximation.", "Our own correction for the longest sound waves, which phono3py's mesh samples poorly, gives 9% of the conductivity.", "The grains' walls are taken to scatter every phonon. The conductivity in grains includes 0.33 W/(m K) of tunnelling, which was calculated again with the walls' scattering added to the modes' widths. The values by axis within one grain include tunnelling.", "Tunnelling isn't calculated again for the mean values without four-phonon scattering and with one isotope of each element, but is held at 0.33 W/(m K).", "By the fitted force constants, the lowest optical mode at Γ is 120 cm⁻¹, moving the atoms mostly perpendicular to c, with 62% of its kinetic energy on La, 19% on O and 11% on Se; and the lowest mode of the waves that double the cell, at L, is 49 cm⁻¹, moving the atoms mostly perpendicular to c, with 55% of its kinetic energy on La, 23% on O and 13% on Se. A mode can be low because its atoms are heavy, so these shares needn't show which atom is held most loosely.", "A separate calculation of its harmonic spectrum, by frozen waves, found no imaginary mode at its own wavevectors."]}, "run_times": {"this_property": ["Drawing of randomly displaced supercells: 2 s on 4 vCPUs (AMD EPYC).", "r²SCAN+U single point, 150 runs: from 11 s (27 atoms, 9 k-points) to 28 s (45 atoms, 2×2×2 k-mesh) on 4 vCPUs (AMD EPYC), summing to 46 min.", "r²SCAN+U single point, 12 runs (45 atoms, 12 k-points): 7 to 14 s each on 16 vCPUs (AMD EPYC), summing to 2.1 min.", "r²SCAN+U DFPT permittivity and Born charges with their ground state (9 atoms, 150 k-points, further k-points of its own for the field's response): 14 s on 16 vCPUs (AMD EPYC).", "phono3py and FourPhonon, phonon Boltzmann transport with three-phonon scattering and randomly sampled four-phonon processes, after a fit of force constants to given forces (9 atoms, 1,089 three-phonon q-points): 4.0 min on 16 vCPUs (Intel Xeon).", "Together these used 4.8 vCPU-hours."]}}